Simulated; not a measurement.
{"formula": "La3CrWO6S3", "space_group": "P6_3/m", "property": "lattice thermal conductivity", "of": {"temperature_K": 600}, "method": {"name": "the phonons' Boltzmann equation with three-phonon, four-phonon and isotope scattering but none by spins, and wave-like tunnelling between branches, on forces from r²SCAN", "program": "The DFT code, phono3py 4.13 and FourPhonon 1.3, with our own scripts for the force constants", "known_error": "In our test of r²SCAN near 300 K on 7 crystals with such strongly damped phonons, it was typically a factor of 1.4 from the measured value, and mostly too low. None of those was a metal or a magnet, or held hydrogen."}, "notes": ["The crystal is taken as perfectly ordered, and any mixing of its elements on one kind of site, as in a solid solution, would usually lower the conductivity, and greatly if their masses differ widely.", "The conductivity is a mean over directions, for the perfect lattice as it is at 0 K, whether or not that survives to this temperature.", "The force constants were fitted to the forces in 50 randomly displaced supercells, with Born charges found by perturbation theory with PBEsol+U, on the crystal as relaxed in that, with a U of 2.8 eV on Cr and 6.2 eV on W.", "The forces are those of the antiferromagnetic state that was calculated, at 0 K. Heat that the spins carry is left out, and so is their scattering of phonons. That scattering would lower the lattice's part, above all where the spins are disordered. In our test at 300 K, MnF₂, MnO and MnTe, and NiO and Fe₂O₃ with a U, came out at 0.7 to 1.4 times their measured conductivities, but Cr₂O₃ at 3.4 times.", "The strongest bonds set the cubic forces' share, which says little of a loosely held atom.", "The carriers' medians are weighted by the heat that each mode carries, and that of the free path needn't be the product of the other two. These medians follow whichever modes still carry the heat, so more scattering can raise them.", "Branches are counted from the lowest at each wavevector.", "The phonons' mesh has 225 wavevectors, and a listed mode's share of the heat is that of all its equivalent wavevectors together. The modes nearest Γ also stand for the longer waves that the mesh misses, so their shares, and those of the lowest frequencies, depend on the mesh.", "Tunnelling between branches is in the conductivity, and is left out of the shares of the heat and of the medians.", "The grains' walls are taken to scatter every phonon. The values by axis within one grain have the bulk crystal's tunnelling.", "The heat capacity and the diffusivity too are the vibrations' alone.", "Wavevectors q are in the reciprocal axes of the conventional cell.", "The values leave out spin–orbit coupling.", "The remaining notes are on the crystal's structure and ground state.", "r²SCAN can choose the wrong magnetic order, or give one to a crystal that really has none."], "caution": "Some of these results are doubtful; see the notes after them.", "structure": {"cell": {"a": 9.455, "c": 5.553}, "sites": [["La", "6h", 0.4081, 0.0889, 0.25], ["Cr", "2b", 0, 0, 0], ["W", "2c", "1/3", "2/3", 0.25], ["O", "12i", 0.1631, 0.5284, 0.0265], ["S", "6h", 0.0442, 0.8199, 0.25]], "relaxed_in": "r²SCAN", "starting_structure": "a calculated one from the Materials Project"}, "values": {"conductivity_W_per_m_K": 1.9, "conductivity_by_axis_W_per_m_K": {"a": 1.5, "b": 1.5, "c": 2.7}, "isotopically_pure_conductivity_W_per_m_K": 1.9, "conductivity_in_100_nm_grains_W_per_m_K": 1.6, "conductivity_by_axis_within_one_100_nm_grain_W_per_m_K": {"a": 1.2, "b": 1.2, "c": 2.5}, "frequency_below_which_heat_is_carried_in_100_nm_grains_cm-1": {"50%": 69, "90%": 325}, "percent_of_heat_by_the_lowest_three_branches_in_100_nm_grains": 55, "lattice_thermal_diffusivity_mm2_per_s": 0.74, "isochoric_heat_capacity_MJ_per_m3_K": 2.56, "heat_carriers": {"median_free_path_nm": 9.2, "median_speed_km_per_s": 2.6, "median_lifetime_ps": 3.6, "percent_of_heat_capacity_that_carries_half_the_heat": 0.98}, "frequency_below_which_heat_is_carried_cm-1": {"50%": 57, "90%": 298}, "percent_of_heat_by_frequency_cm-1": {"0 to 50": 44, "50 to 100": 28, "100 to 150": 5, "150 to 200": 10, "200 to 250": 2, "250 to 300": 2, "300 to 350": 2, "350 to 400": 3, "over 400": 5}, "percent_of_heat_by_branch": {"1": 19, "2": 26, "3": 17, "4": 5, "5": 3, "6": 1, "7 to 84": 30}, "modes_that_carry_the_most_heat": [{"branch": 2, "at": "q = (1/5, 0, 1/9)", "equivalent_wavevectors": 12, "frequency_cm-1": 33, "speed_km_per_s": 3.0, "lifetime_ps": 17, "percent_of_heat": 8.3}, {"branch": 3, "at": "q = (1/5, 0, 0)", "equivalent_wavevectors": 6, "frequency_cm-1": 43, "speed_km_per_s": 5.1, "lifetime_ps": 8.0, "percent_of_heat": 6.9}, {"branch": 2, "at": "q = (1/5, 0, 0)", "equivalent_wavevectors": 6, "frequency_cm-1": 24, "speed_km_per_s": 2.9, "lifetime_ps": 17, "percent_of_heat": 4.9}, {"branch": 1, "at": "q = (1/5, 0, 1/9)", "equivalent_wavevectors": 12, "frequency_cm-1": 31, "speed_km_per_s": 2.8, "lifetime_ps": 11, "percent_of_heat": 4.8}, {"branch": 3, "at": "q = (1/5, 0, 1/9)", "equivalent_wavevectors": 12, "frequency_cm-1": 53, "speed_km_per_s": 4.4, "lifetime_ps": 3.6, "percent_of_heat": 3.7}, {"branch": 3, "at": "q = (0, 0, 1/9)", "equivalent_wavevectors": 2, "frequency_cm-1": 36, "speed_km_per_s": 5.2, "lifetime_ps": 11, "percent_of_heat": 2.8}, {"branch": 1, "at": "q = (1/5, 0, 0)", "equivalent_wavevectors": 6, "frequency_cm-1": 23, "speed_km_per_s": 2.7, "lifetime_ps": 12, "percent_of_heat": 2.8}, {"branch": 2, "at": "q = (1/5, 1/5, 1/9)", "equivalent_wavevectors": 12, "frequency_cm-1": 46, "speed_km_per_s": 2.7, "lifetime_ps": 5.4, "percent_of_heat": 1.7}], "heat_capacity_weighted_anharmonic_linewidth_percent_of_frequency": 4.1, "cubic_forces_at_classical_thermal_displacements_percent_of_harmonic": 21, "four_phonon_percent_of_heat_carrying_phonons_scattering": 10, "tunnelling_percent_of_conductivity": 22}, "ground_state": {"method": "r²SCAN", "program": "dft", "energy_above_hull_meV_per_atom": 0, "magnetic_order": "antiferromagnetic"}, "notes_on_the_results": {"notes": ["The conductivity would be 10% higher without four-phonon scattering, and unchanged in the relaxation-time approximation.", "Our own correction for the longest sound waves, which phono3py's mesh samples poorly, gives 11% of the conductivity.", "Tunnelling isn't calculated again for the mean values without four-phonon scattering, with one isotope of each element and in grains, but is held at 0.42 W/(m K).", "By the fitted force constants, the lowest optical mode at Γ is 80 cm⁻¹, moving the atoms mostly along c, with 49% of its kinetic energy on La and 45% on W; and the lowest mode of the waves that double the cell, at M, is 49 cm⁻¹, moving the atoms mostly along c, with 57% of its kinetic energy on La, 28% on W and 14% on O.", "At 600 K its phonons are strongly damped. Heat then also shifts their frequencies, which is left out, and can change the value by a third or more.", "A separate calculation of its harmonic spectrum, by frozen waves, found no imaginary mode at its own wavevectors.", "The remaining notes are on the crystal's structure and ground state.", "Without a U, the gap in r²SCAN of a compound with moments on an open d shell can be several times too narrow."]}, "run_times": {"this_property": ["Drawing of randomly displaced supercells: 2 s on 4 vCPUs (AMD EPYC).", "r²SCAN single point, 54 runs (spin-polarised): from 46 s (112 atoms, 4 k-points) to 4.6 min (140 atoms, 12 k-points) on 16 vCPUs (AMD EPYC), summing to 82 min.", "PBEsol+U single point (28 atoms, 36 k-points, spin-polarised): 26 s on 4 vCPUs (AMD EPYC).", "PBEsol+U single point (28 atoms, 112 k-points, spin-polarised): 18 s on 16 vCPUs (AMD EPYC).", "PBEsol+U relaxation (28 atoms, 36 k-points, spin-polarised, 6 steps): 31 s on 16 vCPUs (AMD EPYC).", "PBEsol+U single point with band energies, 2 runs (28 atoms, 112 k-points, spin-polarised): 32 s (bands at 35 k-points) and 34 s (bands at 59 k-points) on 16 vCPUs (AMD EPYC).", "PBEsol+U DFPT permittivity and Born charges with their ground state (28 atoms, 45 k-points, 288-point k-mesh for the field's response in a reduced basis, spin-polarised): 6.0 min on 32 vCPUs (AMD EPYC).", "phono3py and FourPhonon, phonon Boltzmann transport with three-phonon scattering and randomly sampled four-phonon processes, after a fit of force constants to given forces (28 atoms, 225 three-phonon q-points): 5.3 min on 16 vCPUs (AMD EPYC).", "Together these used 27 vCPU-hours."]}}